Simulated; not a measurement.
{"fragment": "Mo(PF3)6", "formula": "MoP6F18", "covered_by": "CH3*, 6 in the cell, or 3.6 a nm²", "face": "tetragonal MoSi₂(112)", "about": "Part of a network of reactions for the thermal atomic layer deposition of MoSi2 on itself. The slab was cut from the crystal at rev-vdW-DF2's lattice (a = 3.215, c = 7.867 Å), and is 8.3 Å thick, with its lowest 57% of atoms held and Si outermost. In rev-vdW-DF2 it had the lowest surface energy of 19 endings of 9 low-index faces that aren't polar, each in its smallest cell, at chemical potentials midway between those of the film's equilibria with its two neighbouring solids. In rev-vdW-DF2's tests of this slab with Cl, CO and an adatom, a finer k-mesh than the energies' moved an energy of adsorption by up to 0.02 eV (1.8%), a wider cell (where the site was the same) by 0.03 eV (2.3%), and more held layers by 0.09 eV (7.4%), where the percentages are of those energies' mean size. Its outer atoms shift off their symmetric places, in patterns that lie within 0.02 eV a cell of one another. The film is taken to be this form of the crystal, though it may grow in another, or be amorphous.", "method": "Plane-wave PAW DFT in our DFT code. rev-vdW-DF2 made the structures and vibrations, from starts that learned potentials proposed, and r²SCAN+rVV10, optB88-vdW and RPBE are single points on those structures. optB88-vdW is close kin to rev-vdW-DF2, so their agreement shows little. RPBE has no dispersion, so it binds large fragments too weakly, to the slab and to each other. A star marks what is adsorbed. Energies are electronic, with no zero-point energy unless they say so. PET-MAD ran with D3 dispersion. The slab is Mo32Si80, with its lowest 64 atoms held, in a cell of 1.65 nm² by 30 Å, with a dipole correction. Its k-mesh is 2×2 shifted for structures and 2×2 shifted for energies, which are extrapolated from a Gaussian smearing of 0.2 eV. Each energy had a search for lower electronic states. rev-vdW-DF2's also tested for a magnet, and the other methods have spin only where it found one. In a bond or a structure the slab's atoms are marked (s) and the layer's (l), and z is from the slab's highest atom under the layer alone. Atoms count as bonded within 1.22 times the sum of their covalent radii plus 0.1 Å, and hollows of different stacking aren't told apart. Wavenumbers are with the slab held still, so by the reduced mass the stretch of a bond to one of its atoms is too low, by up to about half where that atom is much the lighter. The layer is held still too, so the stretch of a heavy atom's bond to one of its light atoms can be several times too low. The layer's copies are spectators, and whatever the equation names is added to them. Every structure has that same count, which stay whole on the slab but are arranged anew, and its energy is taken against the layer alone, as its own search arranged it, which needn't be the lowest way. What is added can squeeze the spectators into the rest of a small cell, which can cost more than on a wide face at this coverage. Only a metal atom that is added, bare or in a complex, may bond to spectators, and not if one of its ligands is their like. Any other bond to one counts as another species, and so as another step. Whether such a layer would form, or last at a process's temperature, isn't tested here.", "the_layer_alone_in_rev-vdW-DF2": {"copies_by_their_bonds": {"C to 1 Si": 6}}, "known_errors": ["Against 9 binding energies of H, O and small molecules on Ru, Rh and Ir, derived from measurements, the mean absolute error was 0.33 eV (29% of the mean size) in rev-vdW-DF2, 0.49 (43%) in r²SCAN+rVV10, 0.33 (29%) in optB88-vdW and 0.29 (25%) in RPBE. In rev-vdW-DF2, all of them were too strong. RPBE's error is mostly that of NH₃ and two alkanes, which it binds too weakly or not at all. In rev-vdW-DF2, 7 differences between them of over 0.2 eV (0.61 on average) were 25% off, and 100% had the right sign. So rev-vdW-DF2 missed our pass mark (0.2 eV and 25%, with differences under 50% off and 85% right in sign). Trends between faces are barely tested. No measured case had a halogen, a precursor or a large ligand, or was on Mo or a compound.", "In all 26 whole reactions that were checked against tabulated enthalpies (of metal halides, carbonyls and RuO₄), all four methods put the way from the gaseous precursor to the film too far uphill, by a mean 1.6 to 1.9 eV a molecule (47% to 57% of the mean size). Their spread doesn't show this error, and how it's shared among the steps is unknown.", "That check is of clean faces. Among spectators only two values were checked, water's binding among O on Ru and CO's barrier to burning among O on Rh (with 0.44 of a layer, against the measured 0.5), and the mean absolute error was 0.18 eV (20% of the mean size) in rev-vdW-DF2, 0.33 (37%) in r²SCAN+rVV10, 0.18 (21%) in optB88-vdW and 0.27 (30%) in RPBE. These are too few for a pass.", "A lower arrangement may exist. A fragment that is no step's reactant has seldom had such a start.", "Of 161 random states and tops on covered faces, a search twice as long from another seed found one lower by over 0.1 eV for 29 (18%), by 1.12 eV at most, and only a higher one for 25. It found one for 1 of the 2 that had none.", "In 14 random cases with no spin in the narrower cells, VASP's r²SCAN+rVV10 gave the saddles' heights over their two ends within 0.008 eV of this program's on average (1.0% of their mean size), and 0.04 eV at worst."], "search": "The learned potential PET-MAD relaxed 56 starts, and then 32 changes to the lowest. The starts brought the free molecule down onto the layer or into a hole in it, or took its poses from the clean face, so a lower form may lie behind a barrier. Another learned potential relaxed the lowest again. DFT relaxed 4 of the proposed structures.", "reaction": "Mo(PF3)6(g) → Mo(PF3)6*", "its_energy_eV": {"covered": {"rev-vdW-DF2": -0.54, "r²SCAN+rVV10": -0.67, "optB88-vdW": -0.83, "RPBE": 0.35, "range": "1.18 eV, 197% of their mean size (0.29 eV without RPBE)", "signs": "differ, but only by RPBE's"}, "clean": {"rev-vdW-DF2": -0.51, "r²SCAN+rVV10": -0.64, "optB88-vdW": -0.73, "RPBE": 0.34}}, "rise_from_the_clean_face_eV": {"rev-vdW-DF2": -0.03, "r²SCAN+rVV10": -0.03, "optB88-vdW": -0.1, "RPBE": 0.02, "range": "0.12 eV, of values near zero (0.07 eV without RPBE)", "signs": "too near zero to tell"}, "in_rev-vdW-DF2": {"bonded": "it lies clear of the slab", "bonded_on_the_clean_face": "no bond to the slab", "bonds_to_the_slab_Å": "none, and the nearest contact is 3.60 Å", "own_bonds_Å": {"Mo1–P3": 2.37, "F2–P3": 1.57, "P3–F4": 1.58, "P3–F5": 1.58, "Mo1–P7": 2.36, "F6–P7": 1.58, "P7–F8": 1.58, "P7–F9": 1.58, "Mo1–P11": 2.37, "F10–P11": 1.58, "P11–F12": 1.58, "P11–F13": 1.58, "Mo1–P15": 2.37, "F14–P15": 1.58, "P15–F16": 1.58, "P15–F17": 1.58, "Mo1–P19": 2.36, "F18–P19": 1.58, "P19–F20": 1.58, "P19–F21": 1.58, "Mo1–P23": 2.37, "F22–P23": 1.57, "P23–F24": 1.58, "P23–F25": 1.58}, "bader_charge_e": -0.08, "bader_charges_e": {"Mo1": 0.62, "F2": -0.79, "P3": 2.27, "F4": -0.79, "F5": -0.79, "F6": -0.8, "P7": 2.26, "F8": -0.8, "F9": -0.8, "F10": -0.79, "P11": 2.25, "F12": -0.8, "F13": -0.79, "F14": -0.79, "P15": 2.26, "F16": -0.79, "F17": -0.79, "F18": -0.8, "P19": 2.25, "F20": -0.79, "F21": -0.79, "F22": -0.79, "P23": 2.27, "F24": -0.79, "F25": -0.79}, "work_function_eV": {"the_layer_alone": 4.22, "with_it": 4.2}, "wavenumbers_cm-1": "8 15 17 19 22 24 26 32 33 41 44 51 54 59 62 72 75 77 79 84 87 166 167 171 193 194 197 198 200 200 201 202 204 213 214 215 317 317 318 341 344 344 356 357 358 361 361 363 405 405 406 467 468 476 480 480 506 787 789 793 803 803 810 812 816 820 822 827 838 843 844 851 851 862 912", "to_the_nearest_spectators_Å": ["F12–H(l) 2.53", "F9–H(l) 2.66", "F9–H(l) 2.72"], "structure_Å": "Mo1 0.00 0.00 5.64; F2 -0.52 2.60 7.87; P3 0.47 2.02 6.78; F4 0.66 3.34 5.94; F5 1.80 2.12 7.62; F6 -0.36 2.21 3.01; P7 -1.14 1.29 4.02; F8 -2.14 2.38 4.57; F9 -2.12 0.60 2.99; F10 -1.61 -2.91 4.71; P11 -0.33 -2.02 4.45; F12 -0.41 -1.98 2.87; F13 0.75 -3.16 4.58; F14 0.81 -2.72 7.60; P15 1.02 -1.16 7.43; F16 0.61 -0.74 8.90; F17 2.58 -1.13 7.63; F18 2.06 0.28 2.92; P19 2.06 0.23 4.50; F20 3.17 -0.87 4.68; F21 2.98 1.49 4.75; F22 -2.70 0.74 7.67; P23 -2.10 -0.33 6.69; F24 -3.37 -0.52 5.76; F25 -2.31 -1.61 7.60; H(l) 1.97 -2.56 2.26; H(l) -3.62 2.68 2.26; H(l) -3.11 -1.85 2.33"}, "run_times": ["a search for a fragment's layers with the learned potential PET-MAD (208 atoms): 7,774 s on 16 vCPUs (AMD EPYC).", "anneals by molecular dynamics, and relaxations with a learned potential, and not DFT (136 atoms): 61 s on one shared H100.", "relaxations with a learned potential, and not DFT, 2 runs (136 to 161 atoms): 1 to 2 s each on one shared H100.", "rev-vdW-DF2 relaxation of a slab in our DFT code, 8 runs (136 to 161 atoms): 174 to 754 s each on 16 vCPUs (AMD EPYC, Intel Xeon).", "rev-vdW-DF2 single point on a slab in our DFT code, with a search for lower electronic states, 4 runs (136 to 161 atoms): 43 to 819 s each on 16 vCPUs (AMD EPYC, Intel Xeon).", "a search for a fragment's poses with the learned potential PET-MAD (137 atoms): 2,255 s on 16 vCPUs (AMD EPYC).", "a search for a fragment's poses among spectators with the learned potential PET-MAD (161 atoms): 939 s on 16 vCPUs (AMD EPYC).", "r²SCAN+rVV10 single point on a slab in our DFT code, with a search for lower electronic states, 2 runs (136 to 161 atoms): 141 to 268 s each on 16 vCPUs (AMD EPYC, Intel Xeon).", "optB88-vdW single point on a slab in our DFT code, with a search for lower electronic states, 2 runs (136 to 161 atoms): 122 to 242 s each on 16 vCPUs (Intel Xeon).", "RPBE single point on a slab in our DFT code, with a search for lower electronic states, 2 runs (136 to 161 atoms): 48 to 73 s each on 16 vCPUs (AMD EPYC, Intel Xeon).", "rev-vdW-DF2 force constants of an adsorbate by finite differences in our DFT code, 5 runs (161 atoms): 664 to 1,347 s each on 16 vCPUs (AMD EPYC, Intel Xeon)."]}